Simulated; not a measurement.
{"material": "amorphous Si₃₉N₃₆C₂₅ at 3.017 g/cm³", "family": "covalent amorphous films", "design": {"base": "Si", "second": "C", "second_percent": 25, "third": "N", "third_percent": 36, "fourth": null, "fourth_percent": 0, "packing": 102}, "nominal_atomic_percent": {"C": 25.0, "N": 36.0, "Si": 39.0}, "method": "One cell of this glass, which learned potentials quenched from the melt and DFT then relaxed. One cell's values scatter about the glass's. Springs hindered gas molecules from forming while it was hot, and where there is Si they also hinder any O from bonding to C or H. The density is an input. So fast a quench leaves far more dangling bonds than a real film has, and the composition may really crystallise or unmix. VASP then calculated the cells in r²SCAN+rVV10 at one k-point, without spin. A cell counts as relaxed if no force is over 0.15 eV/Å. A learned potential proposes how the ions follow a strain or a field, and directions in which it slides are pinned. That can leave one cell's modulus a fifth too high. The moduli are Voigt's averages, an upper bound. Neighbours are counted within 0.4 Å of the sum of their covalent radii but not across four-membered rings, and their means are over the atoms other than hydrogen. The mean bond length averages each kind of bond's median, and leaves out bonds to hydrogen. The formation energy is from the elements' crystals and molecules, whose runs had their own cutoff and k-meshes, with no correction. The electrons' responses are plain r²SCAN's. The spectrum is of independent electrons on a finer mesh, with the empty bands raised by HSE06's shift. The index is at 633 nm, from ε∞ in a finite field, with that spectrum's dispersion. A defect's absorption can pull a cell's index below √ε∞.", "check_against_measurements": {"summary": "Against measurements on deposited films, at their measured densities, this method's mean error, and its root-mean-square error in a change, were: Young's modulus 15% high and 31% (9 cases, and 4 with no value); index 31% high and 76% (10 cases, and 7 with no value); dielectric constant κ 4% low and 23% (13 cases, and 1 with no value). Over amorphous materials of all sorts, they were 1% high and 2% for 50 bond lengths, and 1% high and 13% for 53 coordination numbers. The index did no better than predicting no change. No formation energy or thermal conductivity was compared.", "properties": {"Young's modulus": {"bar": "missed, with an error in a change of 31%, against a bar of 22% and 143% for predicting no change", "least_change_taken_as_resolved": "37%"}, "dielectric constant κ": {"bar": "missed, with an error in a change of 23%, against a bar of 15% and 40% for predicting no change", "least_change_taken_as_resolved": "27%"}, "mean bond length": {"bar": "missed, with an error in a change of 2.7% among films, against a bar of 2% and 22% for predicting no change", "least_change_taken_as_resolved": "4%"}, "mean coordination number": {"bar": "missed, with an error in a change of 13% (15% among films), against a bar of 10% and 69% for predicting no change", "least_change_taken_as_resolved": "17%"}}, "failed": {"refractive index": "an error in a change of 76%, against a bar of 3.5% and 18% for predicting no change"}}, "atoms_in_the_cell": {"C": 25, "N": 36, "Si": 39}, "density_g_per_cm3": 3.017, "youngs_modulus_gpa": 302.767, "mean_coordination": 3.54, "mean_bond_length_angstrom": 1.763, "formation_energy_ev_per_atom": -0.451, "pressure_gpa": -1.23, "bulk_modulus_gpa": 186.323, "shear_modulus_gpa": 123.159, "failures": [], "structure_from_the_learned_potential": {"cubic_cell_side_angstrom": 10.15, "positions_angstrom": {"C": [[6.996, 2.15, 6.049], [9.309, 2.971, 4.362], [3.732, 8.21, 2.559], [0.713, 2.698, 4.193], [2.69, 7.575, 3.614], [4.824, 2.95, 0.579], [6.422, 2.663, 8.627], [2.134, 8.416, 0.443], [0.425, 5.758, 4.737], [1.375, 6.626, 7.66], [4.864, 10.081, 7.703], [9.239, 4.715, 9.969], [0.137, 6.632, 8.304], [6.684, 5.015, 0.377], [1.558, 2.185, 5.297], [5.048, 2.642, 9.208], [2.752, 7.609, 4.987], [5.016, 5.428, 2.83], [2.647, 0.626, 6.992], [7.499, 2.71, 1.582], [6.815, 1.502, 1.992], [3.897, 10.022, 6.577], [6.736, 1.917, 7.424], [5.401, 4.065, 3.295], [1.842, 1.115, 6.022]], "N": [[7.272, 5.987, 8.036], [10.115, 8.191, 2.972], [5.791, 6.505, 3.232], [7.476, 5.15, 5.253], [5.617, 7.312, 6.211], [5.688, 9.377, 4.537], [8.356, 7.466, 0.306], [7.106, 9.909, 9.543], [3.025, 4.317, 4.493], [4.101, 5.519, 1.78], [6.697, 8.933, 2.081], [0.069, 2.967, 1.677], [8.612, 0.111, 4.06], [4.434, 2.384, 5.264], [7.832, 7.671, 4.482], [7.61, 9.293, 6.772], [0.832, 8.431, 0.471], [9.498, 1.094, 6.614], [2.865, 3.698, 7.403], [8.388, 5.305, 2.591], [2.893, 7.456, 9.991], [9.289, 4.062, 7.097], [2.571, 1.126, 8.361], [4.262, 1.157, 3.188], [9.619, 9.412, 8.704], [5.581, 7.499, 0.064], [2.68, 3.033, 2.331], [8.971, 1.982, 9.216], [1.171, 5.35, 2.142], [1.552, 0.376, 2.129], [4.139, 0.295, 0.576], [2.036, 3.801, 9.985], [9.023, 0.052, 1.28], [5.356, 4.471, 6.562], [10.138, 8.499, 5.864], [4.377, 5.641, 8.737]], "Si": [[6.911, 8.505, 0.423], [3.083, 6.878, 8.305], [8.953, 5.354, 8.238], [3.332, 3.888, 1.008], [8.522, 1.486, 5.212], [1.261, 2.06, 2.51], [4.143, 0.887, 9.07], [8.731, 0.387, 9.742], [7.756, 0.105, 2.507], [7.87, 3.245, 9.886], [8.2, 5.806, 0.888], [6.102, 3.838, 1.529], [5.048, 1.341, 1.621], [9.773, 2.434, 7.744], [9.347, 9.553, 7.011], [0.629, 4.304, 0.749], [6.625, 0.038, 7.892], [2.989, 9.667, 1.595], [6.73, 8.459, 5.579], [4.423, 4.1, 7.973], [3.975, 8.023, 6.39], [8.825, 3.479, 2.592], [9.751, 7.878, 9.495], [5.924, 3.473, 5.27], [6.42, 5.811, 6.558], [5.486, 8.332, 3.139], [0.261, 9.429, 1.811], [5.991, 6.056, 9.304], [9.245, 8.651, 4.384], [4.611, 0.599, 4.833], [7.448, 6.129, 3.808], [2.969, 3.254, 5.791], [1.132, 7.065, 5.881], [1.491, 4.463, 3.767], [0.952, 6.761, 3.137], [1.842, 2.8, 8.48], [4.157, 7.124, 1.0], [9.175, 4.54, 5.418], [3.918, 2.94, 3.574]]}}, "structure_relaxed_by_dft": {"cubic_cell_side_angstrom": 10.15, "positions_angstrom": {"C": [[6.989, 2.155, 6.036], [9.275, 2.982, 4.351], [3.742, 8.128, 2.597], [0.679, 2.734, 4.202], [2.701, 7.547, 3.619], [4.844, 2.915, 0.554], [6.405, 2.64, 8.595], [2.169, 8.497, 0.529], [0.359, 5.787, 4.741], [1.396, 6.62, 7.689], [4.848, 10.034, 7.683], [9.297, 4.746, 9.942], [0.182, 6.63, 8.36], [6.731, 4.965, 0.295], [1.533, 2.2, 5.296], [5.069, 2.616, 9.201], [2.749, 7.562, 5.0], [5.058, 5.481, 2.785], [2.628, 0.637, 6.975], [7.49, 2.712, 1.585], [6.746, 1.548, 2.186], [3.863, 9.994, 6.527], [6.696, 1.942, 7.382], [5.441, 4.14, 3.258], [1.819, 1.134, 6.029]], "N": [[7.259, 5.981, 8.002], [10.115, 8.219, 2.972], [5.829, 6.532, 3.225], [7.43, 5.114, 5.225], [5.603, 7.309, 6.208], [5.711, 9.37, 4.556], [8.374, 7.467, 0.302], [7.101, 9.903, 9.536], [2.988, 4.411, 4.559], [4.143, 5.52, 1.744], [6.73, 8.916, 2.096], [0.086, 2.997, 1.694], [8.633, 0.099, 4.062], [4.422, 2.344, 5.02], [7.858, 7.651, 4.53], [7.617, 9.301, 6.78], [0.865, 8.502, 0.511], [9.48, 1.111, 6.615], [2.909, 3.592, 7.397], [8.392, 5.332, 2.565], [2.908, 7.533, 10.024], [9.294, 4.068, 7.091], [2.532, 1.065, 8.375], [4.089, 0.654, 3.017], [9.625, 9.413, 8.715], [5.614, 7.477, 0.088], [2.746, 3.005, 2.36], [8.972, 1.996, 9.202], [1.177, 5.359, 2.171], [1.524, 0.424, 2.171], [4.153, 0.271, 0.552], [2.052, 3.752, 9.993], [8.992, 0.071, 1.28], [5.336, 4.447, 6.521], [10.142, 8.494, 5.891], [4.365, 5.646, 8.721]], "Si": [[6.933, 8.505, 0.44], [3.108, 6.945, 8.35], [8.937, 5.373, 8.216], [3.366, 3.829, 0.979], [8.504, 1.469, 5.191], [1.262, 2.086, 2.544], [4.117, 0.81, 9.064], [8.723, 0.402, 9.747], [7.725, 0.145, 2.525], [7.868, 3.256, 9.888], [8.221, 5.805, 0.859], [6.114, 3.828, 1.49], [5.046, 1.297, 1.666], [9.789, 2.439, 7.738], [9.354, 9.569, 7.021], [0.654, 4.313, 0.761], [6.585, 10.141, 7.891], [3.102, 9.773, 1.82], [6.735, 8.455, 5.595], [4.433, 4.089, 7.956], [3.953, 8.029, 6.385], [8.797, 3.484, 2.579], [9.797, 7.904, 9.552], [5.995, 3.514, 5.2], [6.382, 5.808, 6.539], [5.495, 8.347, 3.144], [0.255, 9.492, 1.834], [5.997, 6.062, 9.294], [9.257, 8.651, 4.395], [4.517, 0.507, 4.72], [7.471, 6.147, 3.796], [2.968, 3.192, 5.771], [1.114, 7.044, 5.892], [1.43, 4.519, 3.828], [0.96, 6.807, 3.132], [1.858, 2.742, 8.493], [4.158, 7.159, 1.016], [9.146, 4.536, 5.41], [3.891, 3.272, 3.594]]}}, "run_times": ["melt and quenches on learned NEPs in LAMMPS, and an anneal on PET-MAD-S 1.6, 6 runs (100 atoms): 4,977 to 6,386 s each on 4 vCPUs (AMD EPYC).", "r²SCAN+rVV10 relaxation in VASP, 6 runs (100 atoms): 270 to 1,235 s each on 16 vCPUs (AMD EPYC).", "r²SCAN response to a field in VASP, 4 runs (100 atoms): 714 to 2,100 s each on 16 vCPUs (AMD EPYC, Intel Xeon).", "r²SCAN+rVV10 force constants in VASP, 3 runs (100 atoms): 500 to 852 s each on 16 vCPUs (AMD EPYC).", "r²SCAN+rVV10 elastic constants in VASP, 6 runs (100 atoms): 729 to 1,078 s each on 16 vCPUs (AMD EPYC).", "HSE06 levels in VASP, 4 runs (100 atoms): 91 to 131 s each on 16 vCPUs (AMD EPYC).", "r²SCAN optical spectrum in VASP, 4 runs (100 atoms): 258 to 510 s each on 16 vCPUs (AMD EPYC).", "r²SCAN+rVV10 force constants in VASP, with no result: 370 s on 16 vCPUs (AMD EPYC)."]}